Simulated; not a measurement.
{"step": "SiH* → H* + Si*", "covered_by": "Si*, 22 in the cell, or 20.6 a nm²", "face": "Rh(211)", "about": "Part of a network of reactions for the thermal atomic layer deposition of Rh on itself. The slab was cut from the crystal at rev-vdW-DF2's lattice (a = 3.811 Å), and is 8.4 Å thick, with its lowest 50% of atoms held. It has (111) terraces three atoms wide, between (100) steps. In rev-vdW-DF2's tests of this slab with Cl, CO and an adatom, a finer k-mesh than the energies' moved an energy of adsorption by up to 0.02 eV (1.3%), a wider cell (where the site was the same) by 0.006 eV (0.4%), and more held layers by 0.03 eV (1.7%), where the percentages are of those energies' mean size. The clean slab has no moment in rev-vdW-DF2, but r²SCAN+rVV10 has a magnetic state that is 2 meV an atom lower, which isn't used.", "method": "Plane-wave PAW DFT in our DFT code. rev-vdW-DF2 made the structures and vibrations, from starts that learned potentials proposed, and r²SCAN+rVV10, optB88-vdW and RPBE are single points on those structures. optB88-vdW is close kin to rev-vdW-DF2, so their agreement shows little. RPBE has no dispersion, so it binds large fragments too weakly, to the slab and to each other. A star marks what is adsorbed. Energies are electronic, with no zero-point energy unless they say so. PET-MAD ran with D3 dispersion. The slab is Rh72, with its lowest 36 atoms held, in a cell of 1.07 nm² by 27.5 Å, with a dipole correction. Its k-mesh is 2×2 shifted for structures and 3×3 for energies, which are extrapolated from a Gaussian smearing of 0.2 eV. Each energy had a search for lower electronic states. rev-vdW-DF2's also tested for a magnet, and the other methods have spin only where it found one. In a bond or a structure the slab's atoms are marked (s) and the layer's (l), and z is from the slab's highest atom under the layer alone. Atoms count as bonded within 1.22 times the sum of their covalent radii plus 0.1 Å, and hollows of different stacking aren't told apart. Wavenumbers are with the slab held still, so by the reduced mass the stretch of a bond to one of its atoms is too low, by up to about half where that atom is much the lighter. The layer is held still too, so the stretch of a heavy atom's bond to one of its light atoms can be several times too low. The layer serves as the surface. Its atoms stay near their places in the lowest arrangement found in which all touch the slab, and none of the slab's moves by over about 1.8 Å. Each energy is taken against that layer alone. Whatever the equation names is added to the whole layer. Whether such a layer would form, or last at a process's temperature, isn't tested here. Each reactant and product is at its lowest found, in a cell of its own with the whole layer.", "the_layer_alone_in_rev-vdW-DF2": {"copies_by_their_bonds": {"Si to 1 Rh": 6, "Si to 5 Rh": 5, "Si to 2 Rh": 5, "Si to 3 Rh": 3, "Si to 4 Rh": 2, "Si to 6 Rh": 1}, "contacts_of_bonding_length_between_copies": {"Si–Si": 38}, "copies_under_a_slab_atom": 1, "it_rebuilds_the_face": "It moves atoms of the slab by up to about 1.6 Å."}, "search": "The learned potential PET-MAD began 18 scans and 40 guesses with the bonds half made, and refined the lowest. DFT tried 3 of its lowest paths, and a lower one may exist. Moves between sites are taken to be faster than the step.", "known_errors": ["Against 15 barriers of small molecules on Ru, Rh, Ir and NiAl, derived from measurements (three are those of functionals that match molecular beams, one of them RPBE), the mean absolute error was 0.41 eV (46% of the mean size) in rev-vdW-DF2, 0.50 (55%) in r²SCAN+rVV10, 0.35 (39%) in optB88-vdW and 0.16 (18%) in RPBE. On average rev-vdW-DF2 put the 7 from the gas 0.56 eV (77%) too low, the 5 splittings on the surface 0.29 eV (31%) too low and the 3 recombinations 0.28 eV (22%) too high. In rev-vdW-DF2, 29 differences between them of over 0.2 eV (0.87 on average) were 58% off, and 86% had the right sign. So rev-vdW-DF2 missed our pass mark (0.2 eV and 25%, with differences under 50% off and 85% right in sign). RPBE met it. Trends between faces are barely tested. No measured case had a halogen, a precursor or a large ligand, or was on Mo or a silicide.", "That check is of clean faces. Among spectators only two values were checked, water's binding among O on Ru and CO's barrier to burning among O on Rh (with 0.44 of a layer, against the measured 0.5), and the mean absolute error was 0.18 eV (20% of the mean size) in rev-vdW-DF2, 0.33 (37%) in r²SCAN+rVV10, 0.18 (21%) in optB88-vdW and 0.27 (30%) in RPBE. These are too few for a pass.", "A lower arrangement may exist. A fragment that is no step's reactant has seldom had such a start.", "Of 161 random states and tops on covered faces, a search twice as long from another seed found one lower by over 0.1 eV for 29 (18%), by 1.12 eV at most, and only a higher one for 25. It found one for 1 of the 2 that had none.", "In 14 random cases with no spin in the narrower cells, VASP's r²SCAN+rVV10 gave the saddles' heights over their two ends within 0.008 eV of this program's on average (1.0% of their mean size), and 0.04 eV at worst."], "outcome": "The top is a saddle that was converged on DFT's forces, with a negative curvature along its mode. DFT relaxations from its two sides gave the structures before and after it. Those could stop at 0.05 eV/Å, so either may be a shelf and no true minimum.", "top_above_the_reactants_eV": {"covered": {"r²SCAN+rVV10": 1.1, "RPBE": 1.35}, "clean": {"rev-vdW-DF2": 0.01, "r²SCAN+rVV10": 0.01, "optB88-vdW": 0.04, "RPBE": 0.03}}, "top_above_the_products_eV": {"covered": {"r²SCAN+rVV10": 0.94, "optB88-vdW": 1.06, "RPBE": 1.1}, "clean": {"rev-vdW-DF2": 0.37, "r²SCAN+rVV10": 0.38, "optB88-vdW": 0.37, "RPBE": 0.34}}, "reaction_energy_eV": {"covered": {"rev-vdW-DF2": 0.21, "r²SCAN+rVV10": 0.16, "optB88-vdW": 0.18, "RPBE": 0.25, "range": "0.09 eV, 45% of their mean size (0.05 eV without RPBE)", "signs": "agree"}, "clean": {"rev-vdW-DF2": -0.36, "r²SCAN+rVV10": -0.36, "optB88-vdW": -0.33, "RPBE": -0.31}}, "rise_of_the_top_from_the_clean_face_eV": {"rev-vdW-DF2": 3.41, "r²SCAN+rVV10": 3.57, "optB88-vdW": 3.32, "RPBE": 3.26, "range": "0.31 eV, 9% of their mean size (0.25 eV without RPBE)", "signs": "agree"}, "rates": {"about": "By transition-state theory, at kT/h over the highest in free energy of the top and the two sides, with no tunnelling, diffusion or count of equivalent paths. Where two fragments meet, a constant is per site, and is to be multiplied by both coverages. The adsorbate's atoms vibrate harmonically on a rigid slab, with imaginary modes and those under 50 cm⁻¹ raised to that, which understates the entropy of what is loosely bound. They leave out the layer's own vibrations and the entropy of its arrangements.", "°C": [200, 300, 400], "forward": {"rev-vdW-DF2_zero_point_change_to_the_top_eV": -0.04, "rev-vdW-DF2_prefactor_over_the_top_at_300_°C_per_s": "5.0e+12", "log10_rate_constant_per_s": {"rev-vdW-DF2": [-0.1, 2.2, 3.8], "r²SCAN+rVV10": [1.4, 3.4, 4.8], "optB88-vdW": [-0.1, 2.2, 3.7], "RPBE": [-1.2, 1.2, 2.9], "range": [2.6, 2.2, 1.9], "range_without_RPBE": [1.5, 1.2, 1.1]}}, "backward": {"rev-vdW-DF2_zero_point_change_to_the_top_eV": -0.03, "rev-vdW-DF2_prefactor_over_the_top_at_300_°C_per_s": "3.9e+12", "log10_rate_constant_per_s": {"rev-vdW-DF2": [1.9, 3.8, 5.1], "r²SCAN+rVV10": [2.9, 4.6, 5.8], "optB88-vdW": [1.6, 3.6, 4.9], "RPBE": [1.2, 3.2, 4.6], "range": [1.7, 1.4, 1.2], "range_without_RPBE": [1.3, 1.0, 0.9]}}}, "in_rev-vdW-DF2": {"apart": {"SiH*": "Si to 4 Si", "H*": "H to 1 Si", "Si*": "Si to 4 Si"}, "along_the_path": {"before": {"eV_against_the_top_on_the_structures_mesh": -0.31, "parting_Si1–H2_Å": 1.63, "bonded": "Si to 3 Si; H to 1 Si"}, "top": {"eV_against_the_top_on_the_structures_mesh": 0.0, "parting_Si1–H2_Å": 2.24, "bonded": "Si to 2 Si; H to 1 Si"}, "after": {"eV_against_the_top_on_the_structures_mesh": -0.16, "parting_Si1–H2_Å": 3.01, "bonded": "Si to 1 Rh and 4 Si; H to 1 Si"}}, "at_the_top": {"bonds_to_the_slab_Å": {"Si1–Si(l)": [2.32, 2.44], "H2–Si(l)": [1.56]}, "bader_charge_e": -0.34, "bader_charges_e": {"Si1": 0.25, "H2": -0.59}, "work_function_eV": {"the_layer_alone": 4.53, "with_it": 4.59}, "wavenumbers_cm-1": "133i 200 335 503 651 1610"}}, "notes": ["The equation's Si* is a further atom on the whole layer, which is often bound more weakly than the layer's own, and its coverage isn't the layer's."], "doubts": ["Some of these results are doubtful; see the notes after them."], "notes_on_the_results": {"doubts": ["SiH* moves distant atoms of the slab or the layer by up to 0.98 Å, so its energy may include a change of the face itself.", "H* moves distant atoms of the slab or the layer by up to 1.57 Å, so its energy may include a change of the face itself.", "Si* moves distant atoms of the slab or the layer by up to 1.49 Å, so its energy may include a change of the face itself.", "In rev-vdW-DF2 1 of 5 starts of Si* didn't stay as they were. The lowest of those moved an atom of the surface by 2.3 Å, 1.33 eV below the given state, which may be short-lived."]}, "run_times": ["a search for a fragment's layers with the learned potential PET-MAD (97 atoms): 4,339 s on 16 vCPUs (AMD EPYC).", "anneals by molecular dynamics, and relaxations with a learned potential, and not DFT (94 atoms): 29 s on one shared H100.", "relaxations with a learned potential, and not DFT (94 atoms): 2 s on one shared H100.", "rev-vdW-DF2 relaxation of a slab in our DFT code, 5 runs (94 atoms): 105 to 211 s each on 16 vCPUs (AMD EPYC).", "rev-vdW-DF2 single point on a slab in our DFT code, with a search for lower electronic states, 4 runs (94 to 96 atoms): 114 to 1,245 s each on 16 vCPUs (AMD EPYC, Intel Xeon).", "a search for a fragment's poses with the learned potential PET-MAD (96 atoms): 131 s on 16 vCPUs (AMD EPYC).", "a search for a step's saddles with the learned potential PET-MAD (96 atoms): 3,831 s on 16 vCPUs (Intel Xeon).", "rev-vdW-DF2 search for a saddle and its ends in our DFT code, with the learned potential PET-MAD choosing the steps (96 atoms): 3,018 s on 16 vCPUs (Intel Xeon).", "r²SCAN+rVV10 single point on a slab in our DFT code, with a search for lower electronic states, 2 runs (94 to 96 atoms): 611 to 783 s each on 16 vCPUs (Intel Xeon).", "optB88-vdW single point on a slab in our DFT code, with a search for lower electronic states, 2 runs (94 to 96 atoms): 109 to 157 s each on 16 vCPUs (Intel Xeon).", "RPBE single point on a slab in our DFT code, with a search for lower electronic states, 2 runs (94 to 96 atoms): 58 to 175 s each on 16 vCPUs (AMD EPYC).", "rev-vdW-DF2 force constants of an adsorbate by finite differences in our DFT code (96 atoms): 683 s on 16 vCPUs (Intel Xeon)."]}